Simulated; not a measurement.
{"material": "amorphous B₀.₈La₀.₂O₁.₅ on GaN", "family": "amorphous insulators on GaN and silicon carbide", "design": {"channel": "GaN", "host": "B", "guest": "La", "share": 0.2, "nitrogen": 0}, "what": "one periodic stack of amorphous B₀.₈La₀.₂O₁.₅ and GaN(0001), with two interfaces", "formula": "Ga120La10B40H18N120O84", "method": "Quenched from the melt with the learned potential PET-MAD, and partly relaxed in r²SCAN with the channel's inner planes held. The barriers use this stack's line-up, HSE06 edges for the channel, and dielectric-dependent PBE0 edges for the vibrating glass. The channel is two mirrored halves, whose backs are capped with hydrogen and face each other across a gap.", "check_against_measurements": {"summary": "Barriers for holes were compared with 18 photoemission values from three groups, mostly of simple oxides on GaN. A change of insulator within one group's values was 0.63 eV off, against 1.03 eV for predicting no change, but among the metal oxides alone it was hardly better than predicting no change. Barriers for electrons failed the same check (1.6 eV off, no better than no change), and oxynitrides, the interface's own dipole and the other properties are unchecked.", "properties": {"barrier for holes": {"bar": "missed, with an error in a change of 0.63 eV, where 0.5 was allowed and predicting no change gives 1.03", "least_change_taken_as_resolved": "0.65 eV"}}, "failed": {"barrier for electrons": "an error in a change of 1.63 eV, against a bar of 0.50 and 1.60 for predicting no change"}}, "known_limit": "Against 12 measured cases on GaN and SiC, ten of this method's conduction edges were within about 0.8 eV, as often high as low. MgO's was about 3 eV too low, and that of an oxide of Al and Ti 1.5 eV too high. So a change in the barrier for electrons between insulators was no better than predicting none.", "caveats": ["By our own rule, a cell is partly crystallised if its cations' strongest Bragg peak is over half a perfect crystal's. Glassy ones have 0.15 to 0.4 of it, and some lie between.", "The hybrid's gaps of these glasses can miss those of real films by about 2 eV either way. Silica's is 9.9 eV against a measured 8.9 (Afanas'ev and Stesmans, 2000), and MgO's barriers on GaN are 2.3 eV for holes and 0.1 for electrons, against a measured 1.2 and 2.8 (Supardan and colleagues, 2019)."], "quench_ps": 13.8, "partly_crystallised": false, "strongest_bragg_peak_of_the_cations": 0.135, "barriers_ev": {"electrons": 4.61, "holes": 0.317}, "r2scan_gap_at_one_k_point_ev": 0.962, "largest_force_left_ev_angstrom": 0.201, "structure_from_learned_potential": {"lattice_angstrom": [[9.567, 5.524, 0.0], [-9.567, 5.524, 0.0], [0.0, 0.0, 47.668]], "sites_fractional": [["Ga", 0.0105, 0.5027, 0.5901], ["Ga", 0.1598, 0.8311, 0.5882], ["Ga", 0.9927, 0.9898, 0.5878], ["Ga", 0.1702, 0.3223, 0.5873], ["Ga", 0.3279, 0.6651, 0.5819], ["Ga", 0.3306, 0.1755, 0.5875], ["Ga", 0.5012, 0.5012, 0.5869], ["Ga", 0.655, 0.82, 0.5895], ["Ga", 0.4934, 0.9982, 0.5886], ["Ga", 0.6601, 0.3244, 0.5874], ["Ga", 0.8299, 0.6548, 0.5891], ["Ga", 0.825, 0.1627, 0.5898], ["N", 0.1656, 0.6691, 0.5724], ["N", 0.3273, 0.0036, 0.5767], ["N", 0.1564, 0.1553, 0.5732], ["N", 0.3299, 0.4972, 0.5753], ["N", 0.4962, 0.8314, 0.5744], ["N", 0.4997, 0.3358, 0.5738], ["N", 0.6676, 0.6631, 0.5746], ["N", 0.8228, 0.9924, 0.5775], ["N", 0.6616, 0.1581, 0.574], ["N", 0.8363, 0.4898, 0.5762], ["N", 0.9914, 0.8236, 0.5749], ["N", 0.0013, 0.3284, 0.5778], ["Ga", 0.1651, 0.667, 0.5325], ["Ga", 0.3325, 0.0005, 0.5346], ["Ga", 0.1652, 0.1648, 0.5331], ["Ga", 0.3331, 0.4987, 0.5331], ["Ga", 0.5014, 0.8348, 0.5334], ["Ga", 0.5004, 0.3335, 0.5334], ["Ga", 0.6677, 0.6668, 0.5339], ["Ga", 0.8317, 0.9992, 0.5351], ["Ga", 0.6663, 0.1655, 0.5338], ["Ga", 0.8341, 0.4988, 0.5347], ["Ga", 0.9987, 0.8317, 0.5341], ["Ga", 0.9996, 0.3328, 0.535], ["N", 0.0, 0.5, 0.5207], ["N", 0.1667, 0.8333, 0.5207], ["N", 0.0, 0.0, 0.5207], ["N", 0.1667, 0.3333, 0.5207], ["N", 0.3333, 0.6667, 0.5207], ["N", 0.3333, 0.1667, 0.5207], ["N", 0.5, 0.5, 0.5207], ["N", 0.6667, 0.8333, 0.5207], ["N", 0.5, 0.0, 0.5207], ["N", 0.6667, 0.3333, 0.5207], ["N", 0.8333, 0.6667, 0.5207], ["N", 0.8333, 0.1667, 0.5207], ["Ga", 0.0, 0.5, 0.4796], ["Ga", 0.1667, 0.8333, 0.4796], ["Ga", 0.0, 0.0, 0.4796], ["Ga", 0.1667, 0.3333, 0.4796], ["Ga", 0.3333, 0.6667, 0.4796], ["Ga", 0.3333, 0.1667, 0.4796], ["Ga", 0.5, 0.5, 0.4796], ["Ga", 0.6667, 0.8333, 0.4796], ["Ga", 0.5, 0.0, 0.4796], ["Ga", 0.6667, 0.3333, 0.4796], ["Ga", 0.8333, 0.6667, 0.4796], ["Ga", 0.8333, 0.1667, 0.4796], ["N", 0.1667, 0.6667, 0.4662], ["N", 0.3333, 1.0, 0.4662], ["N", 0.1667, 0.1667, 0.4662], ["N", 0.3333, 0.5, 0.4662], ["N", 0.5, 0.8333, 0.4662], ["N", 0.5, 0.3333, 0.4662], ["N", 0.6667, 0.6667, 0.4662], ["N", 0.8333, 1.0, 0.4662], ["N", 0.6667, 0.1667, 0.4662], ["N", 0.8333, 0.5, 0.4662], ["N", 0.0, 0.8333, 0.4662], ["N", 1.0, 0.3333, 0.4662], ["Ga", 0.1667, 0.6667, 0.4252], ["Ga", 0.3333, 1.0, 0.4252], ["Ga", 0.1667, 0.1667, 0.4252], ["Ga", 0.3333, 0.5, 0.4252], ["Ga", 0.5, 0.8333, 0.4252], ["Ga", 0.5, 0.3333, 0.4252], ["Ga", 0.6667, 0.6667, 0.4252], ["Ga", 0.8333, 1.0, 0.4252], ["Ga", 0.6667, 0.1667, 0.4252], ["Ga", 0.8333, 0.5, 0.4252], ["Ga", 0.0, 0.8333, 0.4252], ["Ga", 1.0, 0.3333, 0.4252], ["N", 0.0, 0.5, 0.4117], ["N", 0.1667, 0.8333, 0.4117], ["N", 0.0, 0.0, 0.4117], ["N", 0.1667, 0.3333, 0.4117], ["N", 0.3333, 0.6667, 0.4117], ["N", 0.3333, 0.1667, 0.4117], ["N", 0.5, 0.5, 0.4117], ["N", 0.6667, 0.8333, 0.4117], ["N", 0.5, 0.0, 0.4117], ["N", 0.6667, 0.3333, 0.4117], ["N", 0.8333, 0.6667, 0.4117], ["N", 0.8333, 0.1667, 0.4117], ["Ga", 0.0, 0.5, 0.3707], ["Ga", 0.1667, 0.8333, 0.3707], ["Ga", 0.0, 0.0, 0.3707], ["Ga", 0.1667, 0.3333, 0.3707], ["Ga", 0.3333, 0.6667, 0.3707], ["Ga", 0.3333, 0.1667, 0.3707], ["Ga", 0.5, 0.5, 0.3707], ["Ga", 0.6667, 0.8333, 0.3707], ["Ga", 0.5, 0.0, 0.3707], ["Ga", 0.6667, 0.3333, 0.3707], ["Ga", 0.8333, 0.6667, 0.3707], ["Ga", 0.8333, 0.1667, 0.3707], ["N", 0.1667, 0.6667, 0.3572], ["N", 0.3333, 1.0, 0.3572], ["N", 0.1667, 0.1667, 0.3572], ["N", 0.3333, 0.5, 0.3572], ["N", 0.5, 0.8333, 0.3572], ["N", 0.5, 0.3333, 0.3572], ["N", 0.6667, 0.6667, 0.3572], ["N", 0.8333, 1.0, 0.3572], ["N", 0.6667, 0.1667, 0.3572], ["N", 0.8333, 0.5, 0.3572], ["N", 0.0, 0.8333, 0.3572], ["N", 1.0, 0.3333, 0.3572], ["H", 0.3333, 1.0, 0.3358], ["H", 0.1667, 0.1667, 0.3358], ["H", 0.3333, 0.5, 0.3358], ["H", 0.5, 0.8333, 0.3358], ["H", 0.6667, 0.6667, 0.3358], ["H", 0.6667, 0.1667, 0.3358], ["H", 0.8333, 0.5, 0.3358], ["H", 0.0, 0.8333, 0.3358], ["H", 1.0, 0.3333, 0.3358], ["Ga", 0.9985, 0.5021, 0.0003], ["Ga", 0.1686, 0.8357, 0.0018], ["Ga", 0.0025, 0.0014, 0.9984], ["Ga", 0.1672, 0.3446, 0.9985], ["Ga", 0.34, 0.6718, 0.0002], ["Ga", 0.335, 0.17, 0.0073], ["Ga", 0.4993, 0.4981, 0.9996], ["Ga", 0.6671, 0.8317, 0.998], ["Ga", 0.4973, 0.001, 0.9997], ["Ga", 0.6658, 0.3391, 0.9993], ["Ga", 0.8349, 0.6695, 0.9982], ["Ga", 0.8332, 0.167, 0.0069], ["N", 0.1697, 0.6676, 0.0134], ["N", 0.3336, 0.0029, 0.0154], ["N", 0.1663, 0.173, 0.011], ["N", 0.3351, 0.5023, 0.0135], ["N", 0.5068, 0.8402, 0.0133], ["N", 0.5008, 0.3337, 0.0156], ["N", 0.6661, 0.6647, 0.0128], ["N", 0.8357, 0.0011, 0.0136], ["N", 0.666, 0.17, 0.0122], ["N", 0.8338, 0.5039, 0.0127], ["N", 0.0016, 0.8357, 0.0137], ["N", 0.9985, 0.3353, 0.0144], ["Ga", 0.1677, 0.6666, 0.0544], ["Ga", 0.3333, 0.9989, 0.0559], ["Ga", 0.1644, 0.1673, 0.0545], ["Ga", 0.3343, 0.5006, 0.0542], ["Ga", 0.5016, 0.834, 0.0541], ["Ga", 0.5017, 0.3353, 0.0558], ["Ga", 0.6668, 0.6663, 0.0538], ["Ga", 0.833, 0.9979, 0.0548], ["Ga", 0.6648, 0.1672, 0.0547], ["Ga", 0.8337, 0.5015, 0.054], ["Ga", 0.9996, 0.8329, 0.0543], ["Ga", 0.0013, 0.3352, 0.0554], ["N", 0.0, 0.5, 0.0679], ["N", 0.1667, 0.8333, 0.0679], ["N", 0.0, 0.0, 0.0679], ["N", 0.1667, 0.3333, 0.0679], ["N", 0.3333, 0.6667, 0.0679], ["N", 0.3333, 0.1667, 0.0679], ["N", 0.5, 0.5, 0.0679], ["N", 0.6667, 0.8333, 0.0679], ["N", 0.5, 0.0, 0.0679], ["N", 0.6667, 0.3333, 0.0679], ["N", 0.8333, 0.6667, 0.0679], ["N", 0.8333, 0.1667, 0.0679], ["Ga", 0.0, 0.5, 0.109], ["Ga", 0.1667, 0.8333, 0.109], ["Ga", 0.0, 0.0, 0.109], ["Ga", 0.1667, 0.3333, 0.109], ["Ga", 0.3333, 0.6667, 0.109], ["Ga", 0.3333, 0.1667, 0.109], ["Ga", 0.5, 0.5, 0.109], ["Ga", 0.6667, 0.8333, 0.109], ["Ga", 0.5, 0.0, 0.109], ["Ga", 0.6667, 0.3333, 0.109], ["Ga", 0.8333, 0.6667, 0.109], ["Ga", 0.8333, 0.1667, 0.109], ["N", 0.1667, 0.6667, 0.1224], ["N", 0.3333, 1.0, 0.1224], ["N", 0.1667, 0.1667, 0.1224], ["N", 0.3333, 0.5, 0.1224], ["N", 0.5, 0.8333, 0.1224], ["N", 0.5, 0.3333, 0.1224], ["N", 0.6667, 0.6667, 0.1224], ["N", 0.8333, 1.0, 0.1224], ["N", 0.6667, 0.1667, 0.1224], ["N", 0.8333, 0.5, 0.1224], ["N", 0.0, 0.8333, 0.1224], ["N", 1.0, 0.3333, 0.1224], ["Ga", 0.1667, 0.6667, 0.1635], ["Ga", 0.3333, 1.0, 0.1635], ["Ga", 0.1667, 0.1667, 0.1635], ["Ga", 0.3333, 0.5, 0.1635], ["Ga", 0.5, 0.8333, 0.1635], ["Ga", 0.5, 0.3333, 0.1635], ["Ga", 0.6667, 0.6667, 0.1635], ["Ga", 0.8333, 1.0, 0.1635], ["Ga", 0.6667, 0.1667, 0.1635], ["Ga", 0.8333, 0.5, 0.1635], ["Ga", 0.0, 0.8333, 0.1635], ["Ga", 1.0, 0.3333, 0.1635], ["N", 0.0, 0.5, 0.1769], ["N", 0.1667, 0.8333, 0.1769], ["N", 0.0, 0.0, 0.1769], ["N", 0.1667, 0.3333, 0.1769], ["N", 0.3333, 0.6667, 0.1769], ["N", 0.3333, 0.1667, 0.1769], ["N", 0.5, 0.5, 0.1769], ["N", 0.6667, 0.8333, 0.1769], ["N", 0.5, 0.0, 0.1769], ["N", 0.6667, 0.3333, 0.1769], ["N", 0.8333, 0.6667, 0.1769], ["N", 0.8333, 0.1667, 0.1769], ["Ga", 0.0, 0.5, 0.2179], ["Ga", 0.1667, 0.8333, 0.2179], ["Ga", 0.0, 0.0, 0.2179], ["Ga", 0.1667, 0.3333, 0.2179], ["Ga", 0.3333, 0.6667, 0.2179], ["Ga", 0.3333, 0.1667, 0.2179], ["Ga", 0.5, 0.5, 0.2179], ["Ga", 0.6667, 0.8333, 0.2179], ["Ga", 0.5, 0.0, 0.2179], ["Ga", 0.6667, 0.3333, 0.2179], ["Ga", 0.8333, 0.6667, 0.2179], ["Ga", 0.8333, 0.1667, 0.2179], ["N", 0.1667, 0.6667, 0.2314], ["N", 0.3333, 1.0, 0.2314], ["N", 0.1667, 0.1667, 0.2314], ["N", 0.3333, 0.5, 0.2314], ["N", 0.5, 0.8333, 0.2314], ["N", 0.5, 0.3333, 0.2314], ["N", 0.6667, 0.6667, 0.2314], ["N", 0.8333, 1.0, 0.2314], ["N", 0.6667, 0.1667, 0.2314], ["N", 0.8333, 0.5, 0.2314], ["N", 0.0, 0.8333, 0.2314], ["N", 1.0, 0.3333, 0.2314], ["H", 0.3333, 1.0, 0.2528], ["H", 0.1667, 0.1667, 0.2528], ["H", 0.3333, 0.5, 0.2528], ["H", 0.5, 0.8333, 0.2528], ["H", 0.6667, 0.6667, 0.2528], ["H", 0.6667, 0.1667, 0.2528], ["H", 0.8333, 0.5, 0.2528], ["H", 0.0, 0.8333, 0.2528], ["H", 1.0, 0.3333, 0.2528], ["O", 0.6938, 0.5284, 0.6712], ["O", 0.4556, 0.9303, 0.6749], ["O", 0.2848, 0.1314, 0.846], ["O", 0.4795, 0.3015, 0.9264], ["B", 0.347, 0.6356, 0.939], ["B", 0.1149, 0.486, 0.9526], ["B", 0.5357, 0.3706, 0.9513], ["O", 0.8116, 0.8937, 0.7625], ["La", 0.6849, 0.3444, 0.71], ["B", 0.6841, 0.261, 0.6418], ["B", 0.3526, 0.8801, 0.8286], ["O", 0.4899, 0.6409, 0.6688], ["B", 0.5354, 0.0684, 0.6847], ["B", 0.1372, 0.0438, 0.7548], ["B", 0.9317, 0.2455, 0.7758], ["O", 0.2032, 0.5827, 0.9327], ["O", 0.5891, 0.2704, 0.7595], ["B", 0.1676, 0.4504, 0.8681], ["O", 0.8705, 0.2885, 0.8847], ["O", 0.1532, 0.4956, 0.6864], ["B", 0.7476, 0.6545, 0.6846], ["O", 0.9512, 0.3018, 0.6667], ["O", 0.0443, 0.0884, 0.7546], ["B", 0.9799, 0.0469, 0.6429], ["B", 0.3908, 0.371, 0.6371], ["B", 0.1196, 0.8018, 0.8563], ["La", 0.6367, 0.8759, 0.8564], ["O", 0.5147, 0.7083, 0.8157], ["O", 0.2041, 0.8567, 0.964], ["O", 0.4698, 0.3548, 0.7331], ["La", 0.3504, 0.6814, 0.7006], ["O", 0.381, 0.8165, 0.8044], ["O", 0.2657, 0.15, 0.9058], ["B", 0.8522, 0.8419, 0.9592], ["O", 0.148, 0.3902, 0.9625], ["O", 0.5937, 0.4858, 0.7745], ["La", 0.0682, 0.7635, 0.9209], ["O", 0.2971, 0.5496, 0.8786], ["O", 0.6254, 0.182, 0.668], ["O", 0.649, 0.0733, 0.8846], ["B", 0.0018, 0.4533, 0.7428], ["B", 0.5512, 0.3707, 0.7598], ["O", 0.4402, 0.619, 0.7406], ["O", 0.3979, 0.6965, 0.9639], ["B", 0.3649, 0.5067, 0.7537], ["B", 0.4102, 0.8808, 0.6478], ["O", 0.7851, 0.999, 0.8199], ["B", 0.3614, 0.2819, 0.9123], ["O", 0.9552, 0.8832, 0.7098], ["O", 0.9776, 0.968, 0.9603], ["O", 0.3475, 0.3904, 0.9018], ["O", 0.9613, 0.0227, 0.6712], ["O", 0.4297, 0.6208, 0.9197], ["B", 0.5205, 0.3754, 0.8519], ["O", 0.2615, 0.5682, 0.8119], ["O", 0.2702, 0.1296, 0.7421], ["O", 0.3027, 0.7399, 0.648], ["O", 0.483, 0.5078, 0.6276], ["O", 0.5869, 0.2524, 0.6219], ["B", 0.5281, 0.6481, 0.6425], ["B", 0.8989, 0.0283, 0.7588], ["B", 0.0248, 0.7757, 0.7711], ["O", 0.5299, 0.0965, 0.7118], ["La", 0.4318, 0.0698, 0.8835], ["O", 0.7834, 0.4062, 0.6487], ["O", 0.0138, 0.9742, 0.6255], ["O", 0.1311, 0.9297, 0.7669], ["O", 0.0072, 0.5039, 0.9617], ["O", 0.9805, 0.3851, 0.7689], ["O", 0.1748, 0.8876, 0.8783], ["O", 0.8031, 0.7793, 0.671], ["O", 0.3031, 0.8094, 0.7381], ["B", 0.0937, 0.3744, 0.6738], ["O", 0.1951, 0.7929, 0.8346], ["O", 0.562, 0.3124, 0.8676], ["B", 0.3856, 0.6925, 0.8106], ["O", 0.7268, 0.8356, 0.9622], ["O", 0.766, 0.6469, 0.7128], ["O", 0.8608, 0.3862, 0.8397], ["O", 0.4815, 0.4422, 0.8365], ["O", 0.1716, 0.3128, 0.6652], ["B", 0.7561, 0.5136, 0.6464], ["La", 0.4031, 0.0294, 0.7665], ["B", 0.8799, 0.753, 0.8657], ["O", 0.3179, 0.9041, 0.922], ["B", 0.1892, 0.701, 0.7497], ["O", 0.9431, 0.7303, 0.7955], ["O", 0.9152, 0.8116, 0.892], ["O", 0.1409, 0.3238, 0.8595], ["B", 0.9076, 0.896, 0.6841], ["O", 0.784, 0.604, 0.6256], ["O", 0.3014, 0.2825, 0.617], ["B", 0.7905, 0.1434, 0.8841], ["O", 0.3797, 0.0179, 0.8173], ["O", 0.8618, 0.1346, 0.7582], ["O", 0.4319, 0.8956, 0.8528], ["La", 0.2492, 0.3296, 0.8147], ["O", 0.1157, 0.5487, 0.6236], ["O", 0.1163, 0.7108, 0.7718], ["B", 0.3356, 0.9237, 0.95], ["O", 0.9583, 0.151, 0.6309], ["B", 0.1772, 0.6852, 0.6324], ["B", 0.9205, 0.0949, 0.8171], ["La", 0.073, 0.0797, 0.8745], ["O", 0.9668, 0.2271, 0.8024], ["O", 0.7848, 0.2051, 0.6289], ["O", 0.8548, 0.0655, 0.8811], ["La", 0.0303, 0.5695, 0.8146], ["O", 0.8636, 0.7198, 0.9599], ["O", 0.5908, 0.7593, 0.6252], ["O", 0.4607, 0.0021, 0.9627], ["O", 0.3918, 0.3322, 0.6642], ["O", 0.2801, 0.393, 0.7653], ["B", 0.8985, 0.2209, 0.6442], ["O", 0.1383, 0.5672, 0.7387], ["O", 0.4674, 0.9595, 0.6256], ["La", 0.7196, 0.7116, 0.796], ["O", 0.0675, 0.4919, 0.8666], ["O", 0.9747, 0.7072, 0.8549], ["O", 0.2601, 0.2732, 0.7069], ["B", 0.3269, 0.1095, 0.8208], ["O", 0.3323, 0.1782, 0.7968], ["O", 0.032, 0.0869, 0.8265], ["O", 0.1342, 0.7757, 0.6249], ["O", 0.6424, 0.3574, 0.9624], ["O", 0.939, 0.722, 0.746], ["O", 0.7795, 0.7476, 0.849], ["B", 0.3595, 0.5179, 0.8998], ["B", 0.3337, 0.2566, 0.7282], ["B", 0.8885, 0.757, 0.7245], ["O", 0.4733, 0.4377, 0.9635], ["B", 0.9227, 0.3815, 0.863], ["B", 0.2752, 0.307, 0.6795], ["O", 0.9003, 0.4164, 0.7244]]}, "structure_after_r2scan": {"lattice_angstrom": [[9.567, 5.524, 0.0], [-9.567, 5.524, 0.0], [0.0, 0.0, 47.668]], "sites_fractional": [["Ga", 0.0094, 0.5042, 0.5871], ["Ga", 0.1611, 0.8294, 0.5886], ["Ga", 0.9961, 0.9926, 0.5884], ["Ga", 0.169, 0.322, 0.5882], ["Ga", 0.3197, 0.6567, 0.5873], ["Ga", 0.3317, 0.175, 0.5884], ["Ga", 0.5003, 0.5001, 0.5876], ["Ga", 0.6535, 0.8199, 0.5901], ["Ga", 0.4956, 0.9966, 0.5884], ["Ga", 0.6608, 0.3254, 0.5879], ["Ga", 0.8311, 0.6596, 0.5882], ["Ga", 0.8253, 0.1642, 0.5904], ["N", 0.1631, 0.6686, 0.5718], ["N", 0.3291, 0.0031, 0.577], ["N", 0.1592, 0.1578, 0.5735], ["N", 0.3294, 0.4944, 0.5755], ["N", 0.4901, 0.8254, 0.5754], ["N", 0.5003, 0.3352, 0.574], ["N", 0.6663, 0.6633, 0.5745], ["N", 0.8244, 0.9939, 0.578], ["N", 0.663, 0.16, 0.5742], ["N", 0.8344, 0.4921, 0.5757], ["N", 0.9954, 0.8271, 0.5749], ["N", 0.0023, 0.3309, 0.5775], ["Ga", 0.1663, 0.6674, 0.5325], ["Ga", 0.3327, 0.0007, 0.535], ["Ga", 0.1658, 0.1654, 0.5334], ["Ga", 0.333, 0.4995, 0.5341], ["Ga", 0.4988, 0.8324, 0.5345], ["Ga", 0.5002, 0.3338, 0.5337], ["Ga", 0.667, 0.6666, 0.5341], ["Ga", 0.8315, 0.999, 0.5355], ["Ga", 0.6664, 0.1657, 0.5341], ["Ga", 0.8335, 0.499, 0.5344], ["Ga", 0.9996, 0.8323, 0.5342], ["Ga", 0.0002, 0.3328, 0.5348], ["N", 0.0, 0.5, 0.5207], ["N", 0.1667, 0.8333, 0.5207], ["N", 0.0, 0.0, 0.5207], ["N", 0.1667, 0.3333, 0.5207], ["N", 0.3333, 0.6667, 0.5207], ["N", 0.3333, 0.1667, 0.5207], ["N", 0.5, 0.5, 0.5207], ["N", 0.6667, 0.8333, 0.5207], ["N", 0.5, 0.0, 0.5207], ["N", 0.6667, 0.3333, 0.5207], ["N", 0.8333, 0.6667, 0.5207], ["N", 0.8333, 0.1667, 0.5207], ["Ga", 0.0, 0.5, 0.4796], ["Ga", 0.1667, 0.8333, 0.4796], ["Ga", 0.0, 0.0, 0.4796], ["Ga", 0.1667, 0.3333, 0.4796], ["Ga", 0.3333, 0.6667, 0.4796], ["Ga", 0.3333, 0.1667, 0.4796], ["Ga", 0.5, 0.5, 0.4796], ["Ga", 0.6667, 0.8333, 0.4796], ["Ga", 0.5, 0.0, 0.4796], ["Ga", 0.6667, 0.3333, 0.4796], ["Ga", 0.8333, 0.6667, 0.4796], ["Ga", 0.8333, 0.1667, 0.4796], ["N", 0.1667, 0.6667, 0.4662], ["N", 0.3333, 1.0, 0.4662], ["N", 0.1667, 0.1667, 0.4662], ["N", 0.3333, 0.5, 0.4662], ["N", 0.5, 0.8333, 0.4662], ["N", 0.5, 0.3333, 0.4662], ["N", 0.6667, 0.6667, 0.4662], ["N", 0.8333, 1.0, 0.4662], ["N", 0.6667, 0.1667, 0.4662], ["N", 0.8333, 0.5, 0.4662], ["N", 0.0, 0.8333, 0.4662], ["N", 1.0, 0.3333, 0.4662], ["Ga", 0.1667, 0.6667, 0.4252], ["Ga", 0.3333, 1.0, 0.4252], ["Ga", 0.1667, 0.1667, 0.4252], ["Ga", 0.3333, 0.5, 0.4252], ["Ga", 0.5, 0.8333, 0.4252], ["Ga", 0.5, 0.3333, 0.4252], ["Ga", 0.6667, 0.6667, 0.4252], ["Ga", 0.8333, 1.0, 0.4252], ["Ga", 0.6667, 0.1667, 0.4252], ["Ga", 0.8333, 0.5, 0.4252], ["Ga", 0.0, 0.8333, 0.4252], ["Ga", 1.0, 0.3333, 0.4252], ["N", 0.0, 0.5, 0.4117], ["N", 0.1667, 0.8333, 0.4117], ["N", 0.0, 0.0, 0.4117], ["N", 0.1667, 0.3333, 0.4117], ["N", 0.3333, 0.6667, 0.4117], ["N", 0.3333, 0.1667, 0.4117], ["N", 0.5, 0.5, 0.4117], ["N", 0.6667, 0.8333, 0.4117], ["N", 0.5, 0.0, 0.4117], ["N", 0.6667, 0.3333, 0.4117], ["N", 0.8333, 0.6667, 0.4117], ["N", 0.8333, 0.1667, 0.4117], ["Ga", 0.0, 0.5, 0.3707], ["Ga", 0.1667, 0.8333, 0.3707], ["Ga", 0.0, 0.0, 0.3707], ["Ga", 0.1667, 0.3333, 0.3707], ["Ga", 0.3333, 0.6667, 0.3707], ["Ga", 0.3333, 0.1667, 0.3707], ["Ga", 0.5, 0.5, 0.3707], ["Ga", 0.6667, 0.8333, 0.3707], ["Ga", 0.5, 0.0, 0.3707], ["Ga", 0.6667, 0.3333, 0.3707], ["Ga", 0.8333, 0.6667, 0.3707], ["Ga", 0.8333, 0.1667, 0.3707], ["N", 0.1667, 0.6667, 0.3572], ["N", 0.3333, 1.0, 0.3572], ["N", 0.1667, 0.1667, 0.3572], ["N", 0.3333, 0.5, 0.3572], ["N", 0.5, 0.8333, 0.3572], ["N", 0.5, 0.3333, 0.3572], ["N", 0.6667, 0.6667, 0.3572], ["N", 0.8333, 1.0, 0.3572], ["N", 0.6667, 0.1667, 0.3572], ["N", 0.8333, 0.5, 0.3572], ["N", 0.0, 0.8333, 0.3572], ["N", 1.0, 0.3333, 0.3572], ["H", 0.3333, 1.0, 0.3358], ["H", 0.1667, 0.1667, 0.3358], ["H", 0.3333, 0.5, 0.3358], ["H", 0.5, 0.8333, 0.3358], ["H", 0.6667, 0.6667, 0.3358], ["H", 0.6667, 0.1667, 0.3358], ["H", 0.8333, 0.5, 0.3358], ["H", 0.0, 0.8333, 0.3358], ["H", 1.0, 0.3333, 0.3358], ["Ga", 0.0022, 0.503, 0.9995], ["Ga", 0.1703, 0.8362, 0.0005], ["Ga", 0.0033, 0.0011, 0.9986], ["Ga", 0.1692, 0.3432, 0.9985], ["Ga", 0.341, 0.6723, 0.0006], ["Ga", 0.3373, 0.1702, 0.0064], ["Ga", 0.5013, 0.4985, 0.9992], ["Ga", 0.6677, 0.8315, 0.9976], ["Ga", 0.4983, 0.0015, 0.9996], ["Ga", 0.6692, 0.3407, 0.9995], ["Ga", 0.8367, 0.6697, 0.9977], ["Ga", 0.8349, 0.1675, 0.0065], ["N", 0.1713, 0.6689, 0.0134], ["N", 0.3341, 0.0028, 0.0153], ["N", 0.1682, 0.1726, 0.0114], ["N", 0.3371, 0.5023, 0.0135], ["N", 0.5088, 0.8415, 0.0135], ["N", 0.5027, 0.3339, 0.0154], ["N", 0.6678, 0.6651, 0.0128], ["N", 0.8364, 0.0015, 0.0136], ["N", 0.6677, 0.1708, 0.0124], ["N", 0.8385, 0.5057, 0.0128], ["N", 0.004, 0.8359, 0.0136], ["N", 0.0006, 0.3357, 0.0142], ["Ga", 0.1676, 0.667, 0.0541], ["Ga", 0.333, 0.9988, 0.0555], ["Ga", 0.1648, 0.1673, 0.0542], ["Ga", 0.3346, 0.5006, 0.054], ["Ga", 0.5021, 0.8344, 0.0541], ["Ga", 0.5016, 0.3351, 0.0555], ["Ga", 0.6671, 0.6663, 0.0535], ["Ga", 0.833, 0.9979, 0.0546], ["Ga", 0.665, 0.1672, 0.0544], ["Ga", 0.8348, 0.5022, 0.0537], ["Ga", 0.0001, 0.8328, 0.054], ["Ga", 0.0014, 0.3354, 0.055], ["N", 0.0, 0.5, 0.0679], ["N", 0.1667, 0.8333, 0.0679], ["N", 0.0, 0.0, 0.0679], ["N", 0.1667, 0.3333, 0.0679], ["N", 0.3333, 0.6667, 0.0679], ["N", 0.3333, 0.1667, 0.0679], ["N", 0.5, 0.5, 0.0679], ["N", 0.6667, 0.8333, 0.0679], ["N", 0.5, 0.0, 0.0679], ["N", 0.6667, 0.3333, 0.0679], ["N", 0.8333, 0.6667, 0.0679], ["N", 0.8333, 0.1667, 0.0679], ["Ga", 0.0, 0.5, 0.109], ["Ga", 0.1667, 0.8333, 0.109], ["Ga", 0.0, 0.0, 0.109], ["Ga", 0.1667, 0.3333, 0.109], ["Ga", 0.3333, 0.6667, 0.109], ["Ga", 0.3333, 0.1667, 0.109], ["Ga", 0.5, 0.5, 0.109], ["Ga", 0.6667, 0.8333, 0.109], ["Ga", 0.5, 0.0, 0.109], ["Ga", 0.6667, 0.3333, 0.109], ["Ga", 0.8333, 0.6667, 0.109], ["Ga", 0.8333, 0.1667, 0.109], ["N", 0.1667, 0.6667, 0.1224], ["N", 0.3333, 1.0, 0.1224], ["N", 0.1667, 0.1667, 0.1224], ["N", 0.3333, 0.5, 0.1224], ["N", 0.5, 0.8333, 0.1224], ["N", 0.5, 0.3333, 0.1224], ["N", 0.6667, 0.6667, 0.1224], ["N", 0.8333, 1.0, 0.1224], ["N", 0.6667, 0.1667, 0.1224], ["N", 0.8333, 0.5, 0.1224], ["N", 0.0, 0.8333, 0.1224], ["N", 1.0, 0.3333, 0.1224], ["Ga", 0.1667, 0.6667, 0.1635], ["Ga", 0.3333, 1.0, 0.1635], ["Ga", 0.1667, 0.1667, 0.1635], ["Ga", 0.3333, 0.5, 0.1635], ["Ga", 0.5, 0.8333, 0.1635], ["Ga", 0.5, 0.3333, 0.1635], ["Ga", 0.6667, 0.6667, 0.1635], ["Ga", 0.8333, 1.0, 0.1635], ["Ga", 0.6667, 0.1667, 0.1635], ["Ga", 0.8333, 0.5, 0.1635], ["Ga", 0.0, 0.8333, 0.1635], ["Ga", 1.0, 0.3333, 0.1635], ["N", 0.0, 0.5, 0.1769], ["N", 0.1667, 0.8333, 0.1769], ["N", 0.0, 0.0, 0.1769], ["N", 0.1667, 0.3333, 0.1769], ["N", 0.3333, 0.6667, 0.1769], ["N", 0.3333, 0.1667, 0.1769], ["N", 0.5, 0.5, 0.1769], ["N", 0.6667, 0.8333, 0.1769], ["N", 0.5, 0.0, 0.1769], ["N", 0.6667, 0.3333, 0.1769], ["N", 0.8333, 0.6667, 0.1769], ["N", 0.8333, 0.1667, 0.1769], ["Ga", 0.0, 0.5, 0.2179], ["Ga", 0.1667, 0.8333, 0.2179], ["Ga", 0.0, 0.0, 0.2179], ["Ga", 0.1667, 0.3333, 0.2179], ["Ga", 0.3333, 0.6667, 0.2179], ["Ga", 0.3333, 0.1667, 0.2179], ["Ga", 0.5, 0.5, 0.2179], ["Ga", 0.6667, 0.8333, 0.2179], ["Ga", 0.5, 0.0, 0.2179], ["Ga", 0.6667, 0.3333, 0.2179], ["Ga", 0.8333, 0.6667, 0.2179], ["Ga", 0.8333, 0.1667, 0.2179], ["N", 0.1667, 0.6667, 0.2314], ["N", 0.3333, 1.0, 0.2314], ["N", 0.1667, 0.1667, 0.2314], ["N", 0.3333, 0.5, 0.2314], ["N", 0.5, 0.8333, 0.2314], ["N", 0.5, 0.3333, 0.2314], ["N", 0.6667, 0.6667, 0.2314], ["N", 0.8333, 1.0, 0.2314], ["N", 0.6667, 0.1667, 0.2314], ["N", 0.8333, 0.5, 0.2314], ["N", 0.0, 0.8333, 0.2314], ["N", 1.0, 0.3333, 0.2314], ["H", 0.3333, 1.0, 0.2528], ["H", 0.1667, 0.1667, 0.2528], ["H", 0.3333, 0.5, 0.2528], ["H", 0.5, 0.8333, 0.2528], ["H", 0.6667, 0.6667, 0.2528], ["H", 0.6667, 0.1667, 0.2528], ["H", 0.8333, 0.5, 0.2528], ["H", 0.0, 0.8333, 0.2528], ["H", 1.0, 0.3333, 0.2528], ["O", 0.7417, 0.5516, 0.6712], ["O", 0.5127, 0.9768, 0.6756], ["O", 0.3339, 0.1905, 0.8464], ["O", 0.5417, 0.364, 0.9222], ["B", 0.36, 0.6448, 0.9392], ["B", 0.1267, 0.4817, 0.952], ["B", 0.5648, 0.3951, 0.9501], ["O", 0.8248, 0.9221, 0.765], ["La", 0.7188, 0.3829, 0.7154], ["B", 0.7086, 0.2949, 0.6424], ["B", 0.3804, 0.9185, 0.8301], ["O", 0.5081, 0.6441, 0.6702], ["B", 0.5822, 0.1146, 0.6858], ["B", 0.1569, 0.0664, 0.7558], ["B", 0.9694, 0.2818, 0.7778], ["O", 0.2177, 0.5748, 0.9319], ["O", 0.6135, 0.3044, 0.7616], ["B", 0.2073, 0.4994, 0.8695], ["O", 0.9118, 0.3285, 0.888], ["O", 0.1761, 0.5498, 0.6819], ["B", 0.7834, 0.6776, 0.6843], ["O", 0.9866, 0.3435, 0.6626], ["O", 0.0626, 0.1086, 0.7567], ["B", 0.012, 0.0698, 0.643], ["B", 0.4017, 0.3703, 0.6385], ["B", 0.1473, 0.8469, 0.8568], ["La", 0.6739, 0.9232, 0.8568], ["O", 0.5463, 0.7527, 0.8176], ["O", 0.2082, 0.8581, 0.9629], ["O", 0.4859, 0.3811, 0.7355], ["La", 0.3795, 0.713, 0.7016], ["O", 0.4058, 0.8533, 0.8057], ["O", 0.3155, 0.2153, 0.9058], ["B", 0.8555, 0.8437, 0.959], ["O", 0.1536, 0.3816, 0.9621], ["O", 0.6153, 0.5191, 0.7752], ["La", 0.0825, 0.7746, 0.917], ["O", 0.3401, 0.6035, 0.8779], ["O", 0.6705, 0.233, 0.6695], ["O", 0.6846, 0.1175, 0.8869], ["B", 0.0371, 0.4812, 0.7436], ["B", 0.5694, 0.4008, 0.7616], ["O", 0.4637, 0.6455, 0.7403], ["O", 0.4009, 0.703, 0.9648], ["B", 0.3874, 0.5366, 0.7545], ["B", 0.4591, 0.9242, 0.6493], ["O", 0.8279, 0.0478, 0.8225], ["B", 0.4224, 0.3459, 0.9085], ["O", 0.9747, 0.9091, 0.7114], ["O", 0.9801, 0.9709, 0.9608], ["O", 0.4237, 0.456, 0.8946], ["O", 0.9946, 0.0481, 0.6713], ["O", 0.4573, 0.6531, 0.9208], ["B", 0.5776, 0.4221, 0.8502], ["O", 0.2937, 0.6067, 0.8141], ["O", 0.2874, 0.1534, 0.7423], ["O", 0.3475, 0.7876, 0.651], ["O", 0.4912, 0.5075, 0.6283], ["O", 0.6033, 0.2719, 0.6237], ["B", 0.5367, 0.6487, 0.6435], ["B", 0.9185, 0.0551, 0.7614], ["B", 0.0463, 0.8023, 0.7726], ["O", 0.5688, 0.1377, 0.7128], ["La", 0.4674, 0.1134, 0.8836], ["O", 0.8214, 0.4382, 0.6409], ["O", 0.0318, 0.9866, 0.6255], ["O", 0.1552, 0.9535, 0.7675], ["O", 0.0227, 0.5048, 0.9614], ["O", 0.0159, 0.42, 0.7703], ["O", 0.1997, 0.9428, 0.8775], ["O", 0.8396, 0.8028, 0.6707], ["O", 0.3274, 0.8391, 0.7389], ["B", 0.1261, 0.4239, 0.6716], ["O", 0.224, 0.8311, 0.8364], ["O", 0.6104, 0.3524, 0.8661], ["B", 0.4158, 0.7324, 0.8124], ["O", 0.7293, 0.8373, 0.9621], ["O", 0.7887, 0.6704, 0.7128], ["O", 0.9019, 0.4174, 0.8417], ["O", 0.5449, 0.4922, 0.834], ["O", 0.2085, 0.3634, 0.6666], ["B", 0.7926, 0.5442, 0.6445], ["La", 0.4264, 0.0576, 0.768], ["B", 0.9055, 0.787, 0.8682], ["O", 0.3293, 0.9262, 0.9213], ["B", 0.2132, 0.7271, 0.7495], ["O", 0.9759, 0.7615, 0.7984], ["O", 0.9339, 0.8338, 0.8955], ["O", 0.1803, 0.3715, 0.8618], ["B", 0.9373, 0.9211, 0.6847], ["O", 0.8097, 0.6402, 0.6255], ["O", 0.3122, 0.2779, 0.6188], ["B", 0.8267, 0.1831, 0.8867], ["O", 0.4071, 0.0554, 0.8185], ["O", 0.8915, 0.1683, 0.7614], ["O", 0.4629, 0.9371, 0.8539], ["La", 0.2942, 0.3739, 0.8169], ["O", 0.2093, 0.5947, 0.6206], ["O", 0.1283, 0.7275, 0.7702], ["B", 0.3408, 0.9342, 0.9494], ["O", 0.0033, 0.1816, 0.6307], ["B", 0.2326, 0.719, 0.6333], ["B", 0.9642, 0.14, 0.8193], ["La", 0.1124, 0.1277, 0.8764], ["O", 0.0133, 0.2695, 0.804], ["O", 0.8135, 0.2171, 0.6281], ["O", 0.8878, 0.102, 0.8839], ["La", 0.0632, 0.6029, 0.8158], ["O", 0.8665, 0.7219, 0.96], ["O", 0.5921, 0.7585, 0.6256], ["O", 0.4643, 0.0134, 0.9631], ["O", 0.4037, 0.3368, 0.6659], ["O", 0.3025, 0.427, 0.7672], ["B", 0.9347, 0.2485, 0.6423], ["O", 0.1733, 0.5949, 0.7385], ["O", 0.5112, 0.9946, 0.6259], ["La", 0.747, 0.7372, 0.7983], ["O", 0.1038, 0.5365, 0.8699], ["O", 0.0043, 0.7438, 0.8578], ["O", 0.2802, 0.3085, 0.709], ["B", 0.3621, 0.1531, 0.8213], ["O", 0.3606, 0.2126, 0.7965], ["O", 0.074, 0.1299, 0.8292], ["O", 0.1614, 0.7836, 0.6256], ["O", 0.6619, 0.3721, 0.963], ["O", 0.944, 0.75, 0.7495], ["O", 0.8094, 0.7867, 0.8512], ["B", 0.4076, 0.5684, 0.8974], ["B", 0.351, 0.2836, 0.7298], ["B", 0.9043, 0.7834, 0.7262], ["O", 0.4837, 0.4413, 0.9632], ["B", 0.9623, 0.4191, 0.8658], ["B", 0.298, 0.3379, 0.6815], ["O", 0.9358, 0.4409, 0.725]]}, "definitions": "The barrier for holes is the channel's valence edge less the insulator's, and that for electrons is the insulator's conduction edge less the channel's. By our own rule, the glass's valence edge passes over one filled level for every 20 anions, which in oxides usually puts it 0.2 to 0.7 eV under the highest, and with nitrogen can put it further. Its conduction edge passes over up to as many empty levels that are spread over fewer than ten atoms.", "run_times": ["r²SCAN and HSE06 on the channel's crystal (4 atoms): 11 s on 16 vCPUs (Intel Xeon).", "melt, quench and vibrations of the glass with PET-MAD, 6 runs (125 atoms): 1,100 to 3,054 s each on 4 vCPUs (AMD EPYC, Intel Xeon).", "r²SCAN relaxation of the glass in the DFT code, 6 runs (125 atoms): 341 to 1,145 s each on 16 vCPUs (AMD EPYC, Intel Xeon).", "levels of the glass in the DFT code, once with HSE06 and twice with dielectric-dependent PBE0, 6 runs (125 atoms): 296 to 749 s each on 16 vCPUs (AMD EPYC, Intel Xeon).", "melt and quench of the insulator on the channel with PET-MAD, 10 runs (302 atoms): 849 to 2,115 s each on 16 vCPUs (AMD EPYC, Intel Xeon).", "r²SCAN relaxation of the stack in the DFT code, 10 runs (392 atoms): 367 to 1,324 s each on 16 vCPUs (AMD EPYC, Intel Xeon)."]}